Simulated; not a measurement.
{"material": "amorphous ZnSnO₃", "defect": "Mg in place of Zn", "method": "These results are calculated by density functional theory, in the hybrid HSE06 unless a key names another functional. The film is modelled by 6 periodic cells, with no surface, which were chosen from 8 for a low energy and a wide gap. First the learned potential PET-MAD-S 1.6 quenched them from the melt at about 60 K/ps, with springs to keep hot anions from pairing. r²SCAN then aged each by keeping whichever of over 100 local disturbances lowered it, and r²SCAN+rVV10 relaxed it to zero stress. Plain r²SCAN then relaxed its atoms once more. Each site is a random Zn atom of a cell. The film only relaxes about the defect, and isn't melted or annealed with it, so an impurity that was there during growth may be bonded otherwise. Our plane-wave PAW DFT code relaxed each charge at fixed volume and spin, first in r²SCAN (500 eV) from distorted starts and from the neighbouring charges' structures, and then in HSE06 (450 eV) from the best of those, at the k-point (¼, ¼, ¼), with Γ too for the band edges. Spin–orbit coupling and zero-point motion are left out. Charged cells have Kumagai and Oba's correction, and vertical levels that of Gake et al., both in our own code, with the film's dielectric constants from perturbation theory in r²SCAN, at Γ in one to three of its cells.", "known_error": "In our tests, mostly on vacancies, H and main-group guests in oxides and nitrides, a site's thermodynamic level in HSE06 moved by 0.05 eV in VASP at the same structures (root mean square), by 0.2 in a cell four times as large, and by 0.2 with 60% more starts, which moved a mean of six sites by 0.1. Most hardly moved, and a few by 1 eV or more. Those starts moved HSE06's vertical levels by 0.4 eV, and formation energies in both HSE06 and r²SCAN by 0.2, apart from two sites in Si₃N₄. Where we compared them, HSE06's gaps of such cells lay from about 1.5 eV under measured ones (SiO₂ and AlN) to about 1 over (Nb₂O₅), so whether a level near an edge is in a real film's gap isn't settled.", "check_against_measurements": "In HSE06, eleven vertical levels in amorphous oxides were 0.9 eV from measured absorption, photoemission and detrapping energies (root mean square), which misses our bar of 0.6, though an absorption also has the attraction that these leave out. The error in a change was 1.2 eV, against 2.1 for predicting none. HSE06's thermodynamic levels in two silicate glasses failed against redox potentials in melts: under 80% of pairs were in order, and changes were worse than predicting none. A melt compensates each charge and these cells don't, and the errors follow the defect's charge, by about 1 eV for each unit.", "definitions": "A level is the Fermi level at which two relaxed charges are equal in energy, whatever barrier lies between them. A vertical level keeps the atoms of its first charge, and has no attraction between electron and hole. Each method's edges are its own highest filled and lowest empty levels of the same cell with nothing added. They can be tail states, and they and the film's own traps can lie on the miscoordinated atoms that a fast quench leaves. U is the level at which a charge gains an electron less that at which it loses one. It is given only at sites where every carrier is on or beside the defect, and the spin on the Mg changes in both steps with no bond between anions made or broken, so its mean needn't be the difference of the mean levels. A carrier counts as spread if under about half of it lies in a sphere of 15 atoms' volume. So small a cell can't hold a shallow, hydrogen-like state. A state with no unpaired electron is spin-restricted. Each method has its own state of each charge, which is the lowest that it found, except that one with a spread carrier has to be 0.7 eV lower to count, and one with a carrier trapped elsewhere 0.5 eV. Charges that weren't tried can be lower, as the film itself can trap further carriers. A bond is any contact within 0.45 Å of the covalent radii's sum that no third atom bridges at over 80°. Formation energies have the Fermi level at the method's own valence edge, and exchange atoms with hcp Mg and hcp Zn. They leave out what the glass itself gained, where undoing the defect shows a gain. If the Mg held all the change, its formal valence would be the charge plus 2. An atom's spin or share is that in its Voronoi cell.", "charges_tried": ["+1", "0", "−1"], "site": "4 of 6", "place_angstrom": [8.21, 1.94, 8.58], "bonds_of_the_Zn_that_was_there_in_r2scan": "O at 1.91, O at 2.03, O at 2.03, O at 2.03 Å", "the_host_cells_atoms_by_number_of_bonds_in_r2scan": {"O": {"2": 1, "3": 41, "4": 21}, "Sn": {"5": 6, "6": 15}, "Zn": {"3": 2, "4": 13, "5": 5, "6": 1}}, "structure_before_relaxing_made_from_the_r2scan_host": {"lattice_angstrom": [[10.878, 0.006, -0.156], [0.005, 10.866, -0.196], [-0.155, -0.196, 11.021]], "positions_angstrom": {"O1": [0.79, 6.66, 10.83], "O2": [1.73, 5.79, 3.19], "O3": [7.21, 0.14, 10.57], "O4": [5.81, 7.88, 1.13], "O5": [3.27, 4.72, 0.95], "O6": [8.1, 3.41, 1.06], "O7": [7.41, 4.2, 3.84], "O8": [0.83, 9.95, 6.44], "O9": [6.06, 5.36, 0.5], "O10": [10.7, 8.04, 2.7], "O11": [5.82, 1.5, 4.81], "O12": [10.4, 9.46, -0.04], "O13": [7.5, 3.48, 9.47], "O14": [6.75, 4.44, 6.76], "O15": [9.87, 5.52, 4.72], "O16": [2.96, 7.8, 2.01], "O17": [8.99, 9.56, 7.73], "O18": [9.81, 4.6, 7.81], "O19": [7.84, 8.43, 10.53], "O20": [10.19, 10.76, 4.23], "O21": [3.3, 8.38, 7.54], "O22": [1.54, 9.89, 9.2], "O23": [3.86, 0.44, 8.86], "O24": [8.97, 5.85, 9.97], "O25": [3.76, -0.02, 6.11], "O26": [9.73, 0.83, 9.32], "O27": [2.49, 2.2, 0.4], "O28": [3.95, 6.12, 5.53], "O29": [7.35, 7.23, 4.54], "O30": [10.14, 4.3, 2.32], "O31": [4.91, 6.12, 2.88], "O32": [1.84, 1.92, 5.36], "O33": [6.5, 1.12, 7.86], "O34": [8.63, 6.58, 1.6], "O35": [1.5, 3.01, 2.9], "O36": [5.41, 2.82, 1.73], "O37": [4.01, 3.56, 3.97], "O38": [3.8, 2.98, 6.84], "O39": [7.75, 9.29, 2.17], "O40": [5.23, 10.65, 1.62], "O41": [3.5, 1.09, 3.16], "O42": [1.72, 4.1, 8.83], "O43": [4.67, 3.0, 9.84], "O44": [4.52, 8.79, 3.88], "O45": [7.25, 10.03, 5.17], "O46": [1.22, 1.34, 7.93], "O47": [6.4, 6.35, 9.11], "O48": [6.02, 8.67, 7.16], "O49": [8.35, 6.66, 7.02], "O50": [9.0, 1.54, 6.76], "O51": [5.23, 9.17, 9.79], "O52": [10.28, 2.73, 4.35], "O53": [3.89, 5.8, 8.02], "O54": [3.52, 7.13, 10.26], "O55": [10.76, 1.19, 1.8], "O56": [1.66, 10.2, 3.4], "O57": [9.75, 8.15, 5.33], "O58": [1.45, 4.71, 5.99], "O59": [1.88, 7.72, 5.15], "O60": [2.55, 10.08, 0.68], "O61": [0.76, 6.72, 7.92], "O62": [7.9, 1.26, 2.95], "O63": [10.71, 3.93, 10.73], "Sn64": [6.34, 3.48, 0.01], "Sn65": [9.3, 4.96, 0.64], "Sn66": [7.91, 8.45, 6.25], "Sn67": [0.55, 4.47, 4.11], "Sn68": [7.85, 5.16, 8.32], "Sn69": [3.32, 6.93, 3.86], "Sn70": [8.88, 9.98, 9.74], "Sn71": [2.45, 6.61, 6.84], "Sn72": [6.51, 9.68, 0.46], "Sn73": [4.84, 7.52, 8.68], "Sn74": [3.37, 2.98, 2.11], "Sn75": [4.36, 6.45, 0.9], "Sn76": [10.35, 0.28, 7.44], "Sn77": [3.89, 1.79, 5.08], "Sn78": [1.74, 3.07, 7.1], "Sn79": [3.5, 9.91, 2.43], "Sn80": [8.72, 3.0, 3.04], "Sn81": [0.16, 5.34, 9.41], "Sn82": [0.42, 9.03, 4.6], "Sn83": [2.56, 10.3, 7.49], "Sn84": [0.66, 1.23, 3.84], "Zn85": [7.7, 5.4, 5.32], "Zn86": [4.86, 2.05, 8.22], "Zn87": [1.83, 8.23, 10.15], "Zn88": [8.4, 10.45, 3.55], "Zn89": [10.22, 6.28, 6.47], "Zn90": [2.9, 3.63, 10.24], "Zn91": [9.32, 8.44, 1.23], "Zn92": [9.17, 6.95, 3.56], "Zn93": [4.89, 4.78, 6.7], "Zn94": [0.6, 2.69, 0.96], "Zn95": [7.25, 1.08, 6.02], "Zn96": [5.64, 4.38, 3.31], "Zn97": [5.23, 9.6, 5.56], "Zn98": [7.25, 6.86, -0.06], "Zn99": [0.74, 10.53, 1.01], "Zn100": [2.76, 0.31, 10.47], "Zn101": [5.98, 1.25, 2.86], "Zn102": [1.1, 6.97, 1.72], "Zn103": [6.34, 7.88, 3.04], "Zn104": [5.85, 10.46, 8.57], "Mg105": [8.21, 1.94, 8.58]}}, "gap_in_hse06_ev": 2.5, "gap_in_r2scan_ev": 1.29, "levels": [{"charges": "+1/0", "above_valence_edge_in_hse06_ev": 0.33, "below_conduction_edge_in_hse06_ev": 2.16, "above_valence_edge_in_r2scan_ev": -0.12, "notes_on_hse06": ["Here the spin changes on the atoms beside the Mg, and hardly on the Mg itself."]}, {"charges": "0/−1", "above_valence_edge_in_hse06_ev": null, "below_conduction_edge_in_hse06_ev": null, "notes_on_hse06": ["Here there is no value, as a carrier is spread over the cell at charge −1."]}], "vertical_levels": [{"from_charge": "+1", "to_charge": "0", "above_valence_edge_in_hse06_ev": 1.92, "below_conduction_edge_in_hse06_ev": 0.57}], "states_in_hse06": [{"charge": "+1", "unpaired_electrons": 1, "carriers": "on or beside the defect", "lowest_of_the_charges_tried_at_fermi_levels": "below 0.33 eV", "formation_energy_in_r2scan_ev": -2.44, "correction_included_in_hse06_ev": 0.1, "bonds_of_the_added_Mg": "O at 1.94, O at 1.99, O at 2.01, O at 2.28, O at 2.35 Å", "atoms_with_most_spin": [{"atom": "O50", "spin": 0.91, "from_the_added_atom_angstrom": 2.3, "bonds": "Zn at 2.10, Sn at 2.18, Mg at 2.28 Å"}], "other_minima": [{"uncorrected_energy_over_this_in_hse06_ev": -0.26, "unpaired_electrons": 1, "carriers": "some trapped elsewhere in the film"}, {"uncorrected_energy_over_this_in_hse06_ev": 0.69, "unpaired_electrons": 1}], "unpaired_electrons_tried_in_either_method": [1], "starts": {"HSE06": 4, "r²SCAN": 16}, "largest_force_ev_per_angstrom": 0.021, "relaxed_positions_of_atoms_that_moved_over_0.15_angstrom": {"O8": [0.95, 10.05, 6.34], "O22": [1.37, 9.92, 8.99], "O26": [9.81, 0.76, 9.5], "O50": [9.08, 1.26, 6.94], "Sn70": [8.96, 9.88, 9.83], "Sn76": [10.68, 0.06, 7.82], "Sn83": [2.67, 10.27, 7.39], "Zn99": [0.73, 10.44, 1.23], "Zn104": [5.9, 10.34, 8.44], "Mg105": [8.12, 1.71, 8.96]}}, {"charge": "0", "unpaired_electrons": 0, "lowest_of_the_charges_tried_at_fermi_levels": "above 0.33 eV", "formation_energy_in_r2scan_ev": -2.56, "bonds_of_the_added_Mg": "O at 1.95, O at 2.00, O at 2.03, O at 2.03 Å", "unpaired_electrons_tried_in_either_method": [0], "starts": {"HSE06": 3, "r²SCAN": 7}, "largest_force_ev_per_angstrom": 0.017}, {"charge": "−1", "unpaired_electrons": 1, "carriers": "some spread over the cell", "bonds_of_the_added_Mg": "O at 1.94, O at 2.00, O at 2.02, O at 2.03 Å", "atoms_with_most_spin": [{"atom": "Sn78", "spin": 0.05, "from_the_added_atom_angstrom": 4.9, "bonds": "O at 1.98, O at 2.01, O at 2.02, O at 2.08, O at 2.10 Å"}], "unpaired_electrons_tried_in_either_method": [1], "starts": {"HSE06": 3, "r²SCAN": 12}, "largest_force_ev_per_angstrom": 0.01}]}